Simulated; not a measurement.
{"formula": "Y2SnS4", "space_group": "C2/m", "property": "dielectric response", "method": {"name": "r²SCAN perturbation theory for the field, and r²SCAN+rVV10 finite displacements for the vibrations, at 0 K", "program": "dft", "known_error": "In our tests against measurements, in r²SCAN, electronic permittivities of main-group and closed-shell compounds were typically 4% too high (65 crystals), and static ones over 40 were from 6 to 130% too high, the largest worst (8, mostly measured at room temperature)."}, "notes": ["In our tests on crystals that have gaps under 1.5 eV and no Pb or Bi, the electronic permittivity was up to 40% off.", "The indices and the reflectance, at normal incidence, hold well below the gap and above the vibrations, and the polarisability is by Clausius and Mossotti's relation. A single permittivity is a mean over directions, and the single index and the reflectance follow from the mean electronic permittivity. The principal indices are listed lowest first, and the birefringence is their spread.", "Tensors have x along a and y in the plane of a and b, and a Born tensor is that of the atom at its site's listed position, with a row for each direction of the field. An element's sites are numbered in the structure's order.", "The listed frequencies are harmonic, at Γ and transverse, with each degenerate set given once. Stability away from Γ wasn't calculated.", "The values leave out spin–orbit coupling."], "caution": "The crystal's structure or ground state is in some doubt; see the notes after the results.", "values": {"static_permittivity": 42.6, "electronic_permittivity": 7.2, "ionic_permittivity": 35.4, "refractive_index": 2.68, "principal_refractive_indices": [2.543, 2.697, 2.805], "birefringence": 0.262, "reflectance_below_the_gap": 0.209, "electronic_polarisability_Å3_per_formula_unit": 29.4, "static_permittivity_tensor": [[38.4, 0, 18.3], [0, 60.4, 0], [18.3, 0, 29.1]], "electronic_permittivity_tensor": [[7.2, 0, 0.7], [0, 7.27, 0], [0.7, 0, 7.13]], "born_charges_e": [{"site": "Y", "mean": 3.9, "tensor": [[3.35, 0, -0.42], [0, 4.19, 0], [-0.2, 0, 4.18]]}, {"site": "Sn", "mean": 4.1, "tensor": [[4.53, 0, 1.66], [0, 4.02, 0], [1.5, 0, 3.74]]}, {"site": "S1", "mean": -2.67, "tensor": [[-1.73, 0, -0.57], [0, -2.52, 0], [-0.5, 0, -3.76]]}, {"site": "S2", "mean": -3.28, "tensor": [[-3.88, 0, 0.17], [0, -3.67, 0], [-0.05, 0, -2.29]]}], "infrared_active_frequencies_cm-1": [34, 80, 100, 144, 149, 221, 236, 241, 273], "permittivity_that_each_adds": [12.5, 8.78, 5.04, 0.44, 4.39, 2.16, 0.84, 1.0, 0.28], "other_optical_frequencies_cm-1": [99, 101, 173, 197, 202, 220, 241, 273, 297], "highest_polar_longitudinal_frequency_cm-1": 341}, "structure": {"cell": {"a": 14.797, "b": 3.983, "c": 6.877, "beta": 115.49}, "sites": [["Y", "4i", 0.2731, 0, 0.2809], ["Sn", "2a", 0, 0, 0], ["S", "4i", 0.1323, 0, 0.4502], ["S", "4i", 0.3547, 0, 0.9963]], "relaxed_in": "r²SCAN+rVV10", "starting_structure": "a calculated one from the Alexandria database"}, "ground_state": {"method": "r²SCAN+rVV10", "program": "dft", "energy_above_hull_meV_per_atom": 97, "magnetic_order": "none"}, "notes_on_the_results": {"notes": ["Of the 35.4 that the ions add to the mean permittivity, 12.5 comes from the vibration at 34 cm⁻¹ (kinetic energy 72% Sn, 18% Y and 10% S), 8.78 from that at 80 cm⁻¹ (65% Sn, 24% S and 11% Y) and 5.04 from that at 100 cm⁻¹ (59% Sn, 26% S and 15% Y). The polar vibrations' mean frequency, weighted by what each adds and taken over inverse squares, is 52 cm⁻¹.", "The lowest optical vibration's kinetic energy is 72% Sn, 18% Y and 10% S, and the highest one's 96% S.", "The structure's symmetry forbids piezoelectricity.", "The remaining notes are on the crystal's structure and ground state.", "At its size, the gap in r²SCAN+rVV10 is typically 20 to 40% too narrow, by our tests, and can be under half the real one."]}, "run_times": {"this_property": ["r²SCAN+rVV10 finite-difference Γ-point phonons with their ground state (7 atoms, 80 k-points): 36 s on 16 vCPUs (Intel Xeon).", "r²SCAN DFPT permittivity and Born charges with their ground state (7 atoms, 80 k-points, further k-points of its own for the field's response): 26 s on 16 vCPUs (Intel Xeon).", "Together these used 17 vCPU-minutes."]}}